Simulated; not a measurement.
{"formula": "As2Se3", "space_group": "P2_1/m", "property": "a calculation that gave no result", "of": {"calculation": "the electrons' response", "settings": {"functional": "hse06"}}, "method": {"name": "the electrons' response in HSE06, for the crystal as relaxed in r²SCAN+rVV10", "program": "dft"}, "caution": "The crystal's structure or ground state is in some doubt; see the notes after the results.", "structure": {"cell": {"a": 6.52, "b": 15.192, "c": 9.899, "beta": 102.83}, "sites": [["As", "2e", 0.3797, 0.25, 0.2232], ["As", "2e", 0.5867, 0.25, 0.8049], ["As", "4f", 0.0931, 0.1317, 0.8226], ["As", "4f", 0.1026, 0.6186, 0.7974], ["As", "4f", 0.4092, 0.5146, 0.1784], ["Se", "2a", 0, 0, 0], ["Se", "2e", 0.192, 0.25, 0.6608], ["Se", "2e", 0.7517, 0.25, 0.3488], ["Se", "2e", 0.981, 0.25, 0.9773], ["Se", "4f", 0.2139, 0.5025, 0.6602], ["Se", "4f", 0.2576, 0.1275, 0.3503], ["Se", "4f", 0.3054, 0.6229, 0.3409], ["Se", "4f", 0.484, 0.1262, 0.9794]], "relaxed_in": "r²SCAN+rVV10", "starting_structure": "a guess, made by putting other elements into another crystal's structure, and relaxing or resizing it with learned potentials"}, "ground_state": {"method": "r²SCAN+rVV10", "program": "dft", "energy_above_hull_meV_per_atom": 29, "magnetic_order": "none"}, "notes_on_the_results": {"notes": ["It was stopped before it finished.", "The remaining notes are on the crystal's structure and ground state.", "The crystal lies 29 meV per atom above another structure of this formula, a measured one (COD 9011471) in space group P2_1/c.", "At its size, the gap in r²SCAN+rVV10 is typically 20 to 40% too narrow, by our tests, and can be under half the real one."]}, "run_times": {"this_calculation": ["HSE06 single point (40 atoms, 12 k-points): 3.4 min on 16 vCPUs (Intel Xeon).", "HSE06 DFPT permittivity and Born charges with their ground state, unfinished (40 atoms, 12 k-points): 10 h on 32 vCPUs (Intel Xeon).", "Together these used 321 vCPU-hours."]}}